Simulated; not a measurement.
{"formula": "Ni2Ru2Rh", "space_group": "C2/m", "property": "electric field gradients and quadrupole couplings", "method": {"name": "r²SCAN", "program": "our DFT code", "known_error": "In our tests on 74 crystals, 83 quadrupole couplings of various elements lay typically 10% from the measured ones, and within 25% four times in five, though small ones can be far off."}, "notes": ["The gradients are for atoms at rest. Vzz is the tensor's principal value of largest size. A coupling is the size of eQVzz/h, for the isotope's tabulated quadrupole moment Q (Stone, IAEA, INDC(NDS)-0833, 2021). A site's number counts its element's sites in the structure's order."], "caution": "Some of these results are doubtful; see the notes after them.", "values": {"sites": {"Ni1": {"Vzz_1e21_V_per_m2": -1.34, "asymmetry": 0.59, "Vzz_axis": "at 70° to its shortest bond (to Ru)", "isotope": "61Ni", "quadrupole_coupling_size_MHz": 5.27, "highest_NQR_line_MHz": 2.78}, "Ni2": {"Vzz_1e21_V_per_m2": 0.68, "asymmetry": 0.4, "Vzz_axis": "along its bonds to Ni and Ru", "isotope": "61Ni", "quadrupole_coupling_size_MHz": 2.64, "highest_NQR_line_MHz": 1.36}, "Ru1": {"Vzz_1e21_V_per_m2": 1.46, "asymmetry": 0.6, "isotope": "101Ru", "quadrupole_coupling_size_MHz": 16.3, "highest_NQR_line_MHz": 4.59}, "Ru2": {"Vzz_1e21_V_per_m2": 2.36, "asymmetry": 0.55, "isotope": "101Ru", "quadrupole_coupling_size_MHz": 26.2, "highest_NQR_line_MHz": 7.46}, "Rh": {"Vzz_1e21_V_per_m2": -1.57, "asymmetry": 0.7}}}, "structure": {"cell": {"a": 8.228, "b": 3.642, "c": 8.263, "beta": 91.28}, "sites": [["Ni", "4i", 0.0478, 0, 0.3469], ["Ni", "4i", 0.1472, 0, 0.0474], ["Ru", "4i", 0.3513, 0, 0.4543], ["Ru", "4i", 0.45, 0, 0.1461], ["Rh", "4i", 0.2507, 0, 0.7549]], "relaxed_in": "r²SCAN", "starting_structure": "a calculated one from the Alexandria database"}, "ground_state": {"method": "r²SCAN", "program": "our DFT code", "energy_above_hull_meV_per_atom": 88, "magnetic_order": "none"}, "notes_on_the_results": {"notes": ["By Löwdin's projections, Ni1's d orbitals hold 8.77 electrons, and dxy + dx²−y² − (dxz + dyz)/2 − dz² is −0.08, with z along the axis of Vzz; Ni2's d orbitals hold 8.77 electrons, and dxy + dx²−y² − (dxz + dyz)/2 − dz² is +0.01, with z along the axis of Vzz. These counts move charge from anions to cations, so they compare only between sites with like neighbours, and to about 0.03 electron. A positive imbalance makes Vzz more positive, but uneven p orbitals, which aren't counted, often outweigh it.", "The gradient at Ni1 and Ni2 is less sure than the known error says. In our repeats of gradients over 0.3 × 10²¹ V/m² that passed our other checks, our DFT code's and VASP's sizes differed by over a quarter at 17 of 48 sites of Ni and 12 of 44 of Ir, against 4% of all others.", "At Ru1, Ru2 and Rh, a coarser mesh of k-points may change the gradient by up to a quarter, or by 0.04 × 10²¹ V/m² where it is small."]}, "run_times": {"this_property": ["Our DFT code, r²SCAN single point with electric field gradients, 2 runs (10 atoms): 76 s (1,536 k-points) and 2.6 min (3,456 k-points) on 16 vCPUs (Intel Xeon).", "Our DFT code, r²SCAN single point (10 atoms, 800 k-points): 33 s on 16 vCPUs (Intel Xeon).", "Together these used 71 vCPU-minutes."]}}